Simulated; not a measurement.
{"formula": "Mg4Sb2O9", "space_group": "P-3c1", "property": "elastic stiffness", "method": {"name": "r²SCAN, from the stresses under strains of about 1% with the atoms relaxed, at 0 K", "program": "dft", "known_error": "In our tests of r²SCAN on semiconductors and insulators without moments, the bulk modulus was typically 6% from the measured one (167 crystals), and the shear modulus 4%, mostly too high (57)."}, "notes": ["The constants are the independent ones, in Voigt's notation, with x along a and y in the plane of a and b.", "The first three moduli are a polycrystal's, as Hill's means of Reuss's and Voigt's bounds, and they give the sound speeds and the Debye temperature. The hydrostatic bulk modulus is a single crystal's, in the limit of zero pressure. The minimum conductivity is Cahill's estimate of what vibrations alone would carry in the same solid fully disordered, at high temperature, and isn't the crystal's.", "An elastically stable crystal can still have unstable vibrations.", "The values leave out spin–orbit coupling.", "The remaining notes are on the crystal's structure and ground state.", "The gap in r²SCAN is typically 20 to 30% too narrow, by our tests."], "values": {"bulk_modulus_GPa": 156, "shear_modulus_GPa": 91.4, "young_modulus_GPa": 230, "poisson_ratio": 0.25, "elastically_stable": true, "elastic_constants_GPa": {"C11": 290, "C12": 109, "C13": 80.8, "C33": 284, "C44": 86.5, "C14": 10.4}, "density_g_per_cm3": 4.98, "hydrostatic_bulk_modulus_GPa": 156, "bulk_modulus_bounds_GPa": [156, 156], "shear_modulus_bounds_GPa": [90.6, 92.3], "universal_anisotropy_index": 0.1, "bulk_over_shear_modulus": 1.71, "young_moduli_along_x_y_z_GPa": [237, 237, 252], "linear_compressibilities_along_x_y_z_per_TPa": [2.02, 2.02, 2.37], "longitudinal_sound_speed_km_per_s": 7.47, "transverse_sound_speed_km_per_s": 4.28, "mean_sound_speed_km_per_s": 4.76, "debye_temperature_K": 642, "minimum_lattice_thermal_conductivity_W_per_m_K": 1.8}, "structure": {"cell": {"a": 5.169, "c": 13.962}, "sites": [["Mg", "4d", "1/3", "2/3", 0.0175], ["Mg", "4d", "1/3", "2/3", 0.3131], ["Sb", "4c", 0, 0, 0.1441], ["O", "6f", 0.2864, 0, 0.25], ["O", "12g", 0.0288, 0.3525, 0.9144]], "relaxed_in": "r²SCAN", "starting_structure": "a calculated one from the Alexandria database"}, "ground_state": {"method": "r²SCAN", "program": "dft", "energy_above_hull_meV_per_atom": 0, "magnetic_order": "none"}, "run_times": {"this_property": ["r²SCAN relaxation in a fixed cell for the elastic constants, 4 runs (30 atoms, 72 k-points): from 23 s (4 steps) to 29 s (5 steps) on 16 vCPUs (AMD EPYC), summing to 1.8 min."]}}